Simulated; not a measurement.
{"formula": "Ca2Cu2Ga", "space_group": "Immm", "property": "electric field gradients and quadrupole couplings", "method": {"name": "r²SCAN", "program": "dft", "known_error": "In our tests on 74 crystals, 83 quadrupole couplings of various elements lay typically 10% from the measured ones, and within 25% four times in five, though small ones can be far off."}, "notes": ["The gradients are for atoms at rest. Vzz is the tensor's principal value of largest size. A coupling is the size of eQVzz/h, for the isotope's tabulated quadrupole moment Q (Stone, IAEA, INDC(NDS)-0833, 2021)."], "caution": "Some of these results are doubtful; see the notes after them.", "structure": {"cell": {"a": 4.264, "b": 5.359, "c": 8.97}, "sites": [["Ca", "4i", 0, 0, 0.3058], ["Cu", "4g", 0, 0.2529, 0], ["Ga", "2b", 0, 0.5, 0.5]], "relaxed_in": "r²SCAN", "starting_structure": "a calculated one from the Materials Project"}, "values": {"sites": {"Ca": {"Vzz_1e21_V_per_m2": -1.25, "asymmetry": 0.75, "isotope": "43Ca", "quadrupole_coupling_size_MHz": 1.23, "highest_NQR_line_MHz": 0.248}, "Cu": {"Vzz_1e21_V_per_m2": 6.54, "asymmetry": 0.21, "Vzz_axis": "along c", "isotope": "63Cu", "quadrupole_coupling_size_MHz": 34.8, "highest_NQR_line_MHz": 17.5}, "Ga": {"Vzz_1e21_V_per_m2": 3.54, "asymmetry": 0.12, "isotope": "69Ga", "quadrupole_coupling_size_MHz": 14.6, "highest_NQR_line_MHz": 7.33}}}, "ground_state": {"method": "r²SCAN", "program": "dft", "energy_above_hull_meV_per_atom": 0, "magnetic_order": "none"}, "notes_on_the_results": {"notes": ["By Löwdin's projections, Cu's d orbitals hold 9.75 electrons, and dxy + dx²−y² − (dxz + dyz)/2 − dz² is −0.02, with z along the axis of Vzz. These counts move charge from anions to cations, so they compare only between sites with like neighbours, and to about 0.03 electron. A positive imbalance makes Vzz more positive, but uneven p orbitals, which aren't counted, often outweigh it.", "At Ca and Ga, a coarser mesh of k-points may change the gradient by up to a quarter, or by 0.04 × 10²¹ V/m² where it is small."]}, "run_times": {"this_property": ["r²SCAN single point with electric field gradients (5 atoms, 3,645 k-points): 13 s on 16 vCPUs (AMD EPYC).", "r²SCAN single point with electric field gradients (5 atoms, 1,920 k-points): 22 s on 4 vCPUs (AMD EPYC).", "r²SCAN single point (5 atoms, 864 k-points): 20 s on 4 vCPUs (AMD EPYC).", "Together these used 6.3 vCPU-minutes."]}}